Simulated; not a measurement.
{"material": "amorphous C₆₄H₃₆ at 2.627 g/cm³", "nominal_atomic_percent": {"C": 64.0, "H": 36.0}, "how_its_cells_were_made": "Learned potentials (NEPs) cooled 6 melts of about 133 atoms (starting temperature 4000 K) at 8.8 to 140 K/ps, at the stated density. Of several coolings of each, the amorphous one of lowest energy was annealed by the learned potential PET-MAD. The amorphous ones were 6 from NEP89. VASP, in r²SCAN+rVV10 without spin, then relaxed each glass's atoms at 0 K. Springs hindered gas molecules from forming while it was hot. The density is an input. So fast a quench leaves far more dangling bonds than a real film has, and the composition may really crystallise or unmix.", "cell": "Number 4 of 6. One cell's values scatter about the glass's.", "atoms_in_the_cell": {"C": 85, "H": 48}, "structure": {"method": "A learned potential's quench, last relaxed in r²SCAN+rVV10 by our DFT code.", "cubic_cell_side_angstrom": 8.776, "positions_angstrom": {"C": [[5.7, 3.72, 0.51], [8.01, 2.29, 5.25], [3.08, 0.32, 5.84], [4.78, 5.89, 6.19], [8.44, 6.2, 3.12], [3.37, 7.72, 1.26], [4.56, 7.21, 6.59], [6.4, 1.32, 6.68], [0.87, 4.08, 5.42], [3.16, 7.69, 6.31], [3.08, 0.98, 8.77], [4.54, 3.62, 6.69], [0.16, 8.25, 3.63], [0.94, 0.59, 3.1], [2.2, 3.67, 1.78], [8.24, 7.69, 2.4], [1.11, 3.65, 8.25], [8.33, 7.76, 8.67], [1.73, 1.33, 0.6], [8.52, 3.58, 3.25], [7.17, 8.76, 1.98], [1.92, 6.0, 7.59], [0.35, 7.79, 1.22], [1.77, 1.19, 3.99], [2.51, 8.27, 2.07], [4.33, 1.67, 0.46], [7.76, 0.78, 7.03], [7.88, 8.39, 4.7], [6.96, 7.09, 8.18], [5.25, 0.42, 6.71], [4.1, 6.62, 1.88], [2.46, 7.51, 7.66], [7.58, 0.28, 8.43], [1.56, 4.86, 2.41], [8.61, 1.97, 6.62], [5.83, 1.76, 2.57], [5.94, 4.14, 6.86], [6.04, 5.26, 5.89], [3.72, 5.47, 0.99], [5.51, 7.03, 3.53], [5.24, 2.76, 3.37], [5.64, 7.96, 5.94], [0.09, 4.86, 2.49], [1.4, 2.89, 0.79], [8.04, 8.32, 6.2], [3.07, 2.98, 4.96], [5.88, 8.38, 1.33], [3.78, 4.92, 6.1], [4.12, 1.12, 6.09], [4.84, 8.23, 7.88], [6.32, 5.89, 1.42], [5.89, 4.47, 1.83], [2.87, 4.91, 7.24], [6.12, 8.22, 8.66], [1.73, 0.7, 5.38], [5.0, 0.98, 1.62], [5.44, 2.54, 4.7], [1.27, 1.72, 6.34], [7.29, 6.01, 6.08], [3.63, 4.01, 1.5], [8.38, 3.64, 4.73], [7.67, 0.99, 0.92], [2.77, 2.12, 3.83], [2.26, 3.6, 7.28], [6.47, 5.83, 8.71], [3.45, 8.24, 8.63], [4.09, 4.93, 3.68], [6.73, 0.48, 4.37], [4.32, 2.54, 5.69], [6.12, 4.64, 8.23], [3.47, 4.41, 4.74], [4.64, 4.01, 2.67], [6.98, 7.35, 6.6], [1.88, 3.05, 5.95], [8.58, 3.1, 7.67], [4.13, 6.38, 3.43], [6.77, 0.91, 3.03], [6.58, 1.72, 5.23], [4.25, 3.21, 0.4], [5.53, 7.05, 1.97], [0.93, 5.2, 8.47], [1.35, 0.29, 1.69], [5.56, 8.25, 4.45], [3.63, 3.64, 7.86], [0.73, 6.87, 3.98]], "H": [[1.7, 1.45, 7.27], [6.96, 1.78, 0.96], [6.35, 2.87, 0.44], [2.22, 2.99, 2.63], [1.92, 5.81, 2.04], [5.97, 4.78, 4.9], [5.02, 1.52, 8.42], [2.57, 7.99, 3.09], [6.18, 6.28, 3.89], [4.63, 0.01, 4.28], [7.45, 7.43, 4.53], [4.22, 0.66, 2.3], [3.04, 1.33, 7.76], [7.32, 6.02, 1.73], [8.42, 4.74, 1.51], [8.55, 1.64, 4.57], [7.97, 2.8, 8.51], [0.54, 2.88, 3.08], [0.57, 4.68, 6.26], [2.77, 5.72, 0.6], [1.09, 5.44, 0.71], [0.73, 6.64, 5.04], [4.36, 5.56, 0.14], [1.38, 6.13, 6.64], [2.67, 7.06, 5.57], [0.42, 2.87, 1.26], [1.42, 4.79, 4.82], [6.26, 2.15, 7.35], [3.38, 6.88, 4.03], [0.26, 7.5, 7.93], [1.01, 1.07, 8.6], [6.74, 4.07, 2.35], [8.68, 5.47, 8.29], [1.05, 6.98, 1.16], [6.67, 3.42, 6.59], [8.58, 1.44, 1.21], [7.93, 5.52, 6.8], [7.67, 3.04, 2.86], [7.88, 6.05, 5.19], [1.58, 8.15, 7.66], [7.57, 5.95, 3.69], [1.17, 8.57, 5.41], [0.22, 7.89, 6.44], [7.6, 4.33, 4.96], [1.92, 4.86, 3.41], [8.07, 3.94, 7.25], [3.42, 2.04, 2.99], [1.72, 6.68, 3.61]]}}, "density": {"method": "It's an input.", "g_per_cm3": 2.63}, "pressure": {"method": "The static pressure at that density, in r²SCAN+rVV10 by our DFT code.", "known_error": "It was within 1.5 GPa of VASP's in 19 films. It depends on the quench, and isn't a prediction of a deposited film's stress.", "caution": "Some of these results are doubtful; see the notes after them.", "gpa": 28.9, "notes_on_the_results": {"caution": ["At this density the quenched network is strongly compressed, so the values below aren't those of a film that is free of stress."]}}, "thermal_conductivity": {"method": "Calculated by the harmonic theory of Allen and Feldman, in r²SCAN+rVV10 without spin, by our plane-wave PAW DFT code. That relaxed the cell's atoms again at its volume, to 0.003 eV/Å, and found its force constants by perturbation theory, at 500 eV and the k-point (¼, ¼, ¼). They were interpolated to 4×4×4 wavevectors. The long-ranged forces of the Born charges are left out in this cell, where the filled and empty levels at that k-point, which may be a defect's, lie within 0.5 eV, and the levels there are smeared by 0.05 eV. A mode's diffusivity sums its couplings to the others by the heat flux, and we gave that sum's delta function a Gaussian's standard deviation of 2.8 meV, which is four spacings of the lower half of the modes. The modes have Bose–Einstein statistics, and the structure is frozen at every temperature. Anharmonicity, the long free paths of sound waves, any electrons' heat and a film's interfaces are left out.", "known_error": "It failed its check, and can read far too low. For 17 films of silicon nitride, silicon and carbon at room temperature, it gave a median 0.7 of the measured value, and 0.4 to 1.0 for eight in ten. It told them apart no better than one constant does. Hydrogenated silicon came out at a third of the measured value, and a bulk diamond-like carbon at under a tenth. Three carbon films read 0.8 to 1.5 at room temperature, and 0.4 to 0.9 at 100 K.", "cautions": ["Some of these results are doubtful; see the notes after them."], "at_300_k_w_per_m_k": 1.66, "along_x_y_and_z_at_300_k_w_per_m_k": [1.43, 1.81, 1.76], "by_temperature_w_per_m_k": {"100 K": 0.415, "150 K": 0.76, "200 K": 1.1, "250 K": 1.4, "300 K": 1.66, "400 K": 2.08, "500 K": 2.37, "600 K": 2.57}, "notes_on_the_results": {"cautions": ["In this cell, halving or doubling the Gaussian changes the value at 300 K by 16%.", "In this cell, halving or doubling the Gaussian changes the value at 100 K by 45%."]}}, "run_times": ["r²SCAN+rVV10 relaxation, perturbation theory and Allen–Feldman sums in our DFT code (133 atoms): 394 s on 16 vCPUs (AMD EPYC)."]}